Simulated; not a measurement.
{"property": "adsorption energy beyond DFT", "adsorbate": "NH3", "adsorbate_name": "ammonia", "adsorbate_formula": "H3N", "surface": "a free monolayer of WSe₂", "series": ["Adsorption of the hydrides of C, N, O and F on a free monolayer of WSe₂, changing the element", "Adsorption of the hydrides of group 15 on a free monolayer of WSe₂, changing the element", "Adsorption of NH3 on layered materials, changing the material"], "definition": "The energy of the slab with one adsorbate, less those of the relaxed clean slab and the free adsorbate, so that a negative one means binding. It has no zero-point, thermal or spin–orbit term.", "slab": "The sheet has the bulk crystal's lattice, and one atom is held so that it can't drift. Its cell has 32 Se and 16 W, and one adsorbate on one side, which is 0.66 per nm².", "structures": "A value beyond DFT is from single points on r²SCAN+rVV10's lattice and structures, and not at its own minimum. The structure with the adsorbate is the lowest found in which it stays whole, from poses that learned potentials proposed. No atom of it is within bonding distance of the surface, and it has no ordinary hydrogen bond.", "methods": {"RPA": "Exact exchange and the RPA's correlation on PBEsol's orbitals, with PAW, cutoffs of 570 eV for the orbitals and 200 eV for the response, and the DFT code's own corrections for that cutoff and for the mesh. It takes the whole slab, without spin, in a cell 18 Å high, with the k-point (0.5, 0.5), and the free adsorbate in a box. rSE adds renormalised single excitations.", "the functionals": "Plane-wave PAW DFT, with a dipole correction and Gaussian smearing of 0.01 eV, extrapolated to none. r²SCAN+rVV10 relaxed the slabs at a cutoff of 570 eV with a shifted 2×2 mesh. rev-vdW-DF2, RPBE-D3, HSE06-D3 and ωB97M-V are self-consistent single points on those structures, at 510 eV (570 for ωB97M-V). D3 is the dftd3 library's, with zero damping for RPBE and Becke–Johnson damping for HSE06. The free adsorbate is in a box, at Γ. The DFT code's cutoffs are the middle of a smooth edge, and its single points have its search for lower electronic states. The slab's runs have no spin, and that with the adsorbate was tested for a magnetic state."}, "known_errors": {"beyond DFT": "This sort of face and adsorbate is unchecked against measurements. In 76 adsorptions on covalent faces, mostly weak ones (with a median of 0.4 eV), correcting a cluster to CCSD(T) moved RPA+rSE by 0.03 eV (6%) on average, and the RPA alone lay 0.09 eV (17%) from the result. In tests of convergence alone, a finer mesh or a higher response cutoff moved the RPA by 0.01 eV (1%) on average.", "the functionals": "Against 9 measured energies of hydrocarbons, N₂ and CO on graphite or graphene, r²SCAN+rVV10 passed our check. It missed them by 0.01 eV on average (3% of their mean), and changes between like cases by 0.02 eV (7%). The other methods' errors in the energies were 6% in rev-vdW-DF2 and 6% in RPBE-D3. No other layered crystal was checked, so this case counts as unchecked. In 76 adsorptions of molecules on silicon and, less often, its oxide and nitride, mostly weak ones, the mean differences from our values corrected to CCSD(T) were 8% (0.05 eV) for r²SCAN+rVV10, 10% for rev-vdW-DF2, 12% for ωB97M-V, 15% for RPBE-D3 and 17% for HSE06-D3. In 70 random cases, two searches that were at least as thorough as this one differed by over 0.05 eV in five (by up to 1.2 eV, or about 50%), and in a sixth only one of them found a minimum with the molecule whole. So a lower structure is missed in a few per cent or more. In 25 cases, 1.3 to 2 times the area moved the energy by 0.02 eV on average (1%), and 0.19 at most. In 27 cases on nine crystalline faces, a slab half as thick again moved it by 0.01 eV on average (1%) and 0.08 at most, but on rutile TiO₂(110) the thickness moved it by up to 0.3 eV (12%)."}, "adsorption_energy_eV": {"RPA+rSE": -0.16, "RPA": -0.1, "r²SCAN+rVV10": -0.16, "rev-vdW-DF2": -0.15, "RPBE-D3": -0.15, "HSE06-D3": -0.2, "ωB97M-V": -0.18}, "agreement": "All the methods agree on the sign.", "parts_of_RPA+rSE_eV": {"without_correlation": 0.19, "RPA_correlation": -0.29, "single_excitations": -0.06}, "structure": {"about": "In Å, from the slab's nearest atom, with z along the outward normal.", "cell_ang": [[13.2, 0.0, 0.0], [-6.6, 11.431, 0.0], [0.0, 0.0, 20.0]], "adsorbate": ["N 1.64 -0.92 2.86", "H 1.61 0.04 3.16", "H 0.82 -1.38 3.24", "H 2.45 -1.34 3.30"], "nearest_atoms_of_the_slab": ["Se 0.00 0.00 0.00", "Se 3.31 0.00 0.00", "Se 1.66 -2.87 0.00", "Se 1.66 2.85 0.00", "Se -1.64 -2.86 0.00", "Se 4.96 -2.86 0.00", "W 1.66 0.95 -1.66", "W 0.01 -1.91 -1.66", "W 3.30 -1.91 -1.66", "Se -1.65 2.85 0.00"]}, "run_times": ["the RPA on PBEsol's orbitals, in the DFT code, 2 runs (48 to 52 atoms): 45 to 47 s each on one H200.", "the RPA on PBEsol's orbitals, for the free adsorbate, in the DFT code (4 atoms): 13 s on one H100."]}